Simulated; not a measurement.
{"material": "amorphous Al₀.₆Hf₀.₄O₁.₇ on InGaAs₂", "family": "amorphous oxides melted in DFT on cubic channels", "design": {"channel": "InGaAs2", "host": "Al", "guest": "Hf", "share": 0.4, "nitrogen": 0}, "what": "one periodic stack of amorphous Al₀.₆Hf₀.₄O₁.₇ and InGaAs₂(001), with two interfaces", "formula": "Al34Ga24Hf23In24As40O109", "method": "A stack is periodic, with two abrupt interfaces on InGaAs₂(001), and has no native oxide, interlayer, hydrogen or fixed charge. Both of the channel's faces end in Ga and In. The insulator has just enough extra anions to take the electrons of the faces' cut bonds. The channel is an unstrained, ordered cell of eight atoms, and not a random alloy. The insulator was first melted and quenched between the faces by the learned potential PET-MAD. It was melted again by Langevin dynamics in r²SCAN (420 eV, Γ point, steps of 3 fs, every mass set to 25 u), for 3.6 ps at 4500 K, and cooled over 8.1 ps. The channel was held as the potential had left it, and its outer three planes were freed below 1100 K. Then r²SCAN relaxed it for up to about eight steps at one k-point, with the channel's inner planes held, and lined up the two sides by the potentials at their atoms. The insulator's edges are medians over 6 cells of the glass alone, which PET-MAD quenched and r²SCAN relaxed. They are from PBE0 with 1/ε∞ of exact exchange, in one snapshot of PET-MAD's zero-point and 300 K vibrations. The channel's edges are HSE06's at r²SCAN's lattice, with the valence edge raised as spin–orbit coupling raises r²SCAN's. The code is our DFT code, but for the channel's lattice and spin–orbit shift and the glass's ε∞, which are VASP's.", "check_against_measurements": {"summary": "This method failed its check, on eight pairs whose measured values were already known, all by internal photoemission in one group. The insulator's conduction edge over the channel's valence edge was 0.46 eV off about its mean miss (root mean square), where 0.35 was asked. The same stacks gave about 0.6 without the DFT melt, and one value for every pair would give 0.22. The edge lay 0.4 eV too low on silicon, on average, with ZrO₂'s 0.9 eV too low, and 0.4 eV too high on Ge and GaAs. Barriers for holes weren't scored. The channel's gap, which the barrier for electrons subtracts, is unchecked, as are the density, the permittivity and the bonds.", "properties": {}}, "caveats": ["The channel's faces keep much of the shape that the potential gave them. In trials, about three quarters of silicon's bonds to the insulator outlasted the DFT melt, and a third of Ge's and GaAs's. A silica-rich glass may melt only in part, as half or more of a silica layer's bonds outlasted it too.", "A stack has a gap if r²SCAN gives it over 0.3 eV at its one k-point. The others are averaged in, and the mean is unsound if they are the majority.", "By our own rule, a cell is partly crystallised if its cations' strongest Bragg peak is over half a perfect crystal's. Glassy ones have 0.15 to 0.4 of it, and some lie between.", "The hybrid's gaps of these glasses can miss those of real films by about 2 eV either way. Silica's is 9.9 eV against a measured 8.9 (Afanas'ev and Stesmans, 2000)."], "against_photoemission": "This very pair wasn't compared. In the check's Al₂O₃ on InGaAs₂, without the DFT melt, the insulator's conduction edge over the channel's valence edge is 0.27 eV below one group's measured value, and the barrier for holes is 1.33 eV above what follows from that group's gap of the insulator. This design may miss by another amount.", "this_stack": {"electron_barrier_ev": 2.835, "hole_barrier_ev": 3.454, "r2scan_gap_at_one_k_point_ev": 1.253}, "mean_of_all_stacks": {"electron_barrier_ev": 2.966, "hole_barrier_ev": 3.324, "percent_with_a_gap": 75.0}, "partly_crystallised": false, "strongest_bragg_peak_of_the_cations": 0.169, "mean_atom_of_the_channel_faces": {"bonds_to_insulator_anions": 2.25, "bonds_to_insulator_cations": 0.188, "bonds_along_the_face": 0.0, "share_with_under_four_bonds": 0.0}, "largest_force_left_ev_angstrom": 0.166, "without_the_dft_melt": {"electron_barrier_ev": 3.149, "hole_barrier_ev": 3.14}, "share_of_face_bonds_that_outlasted_the_dft_melt": 0.31, "share_of_insulator_bonds_that_outlasted_it": 0.15, "oxygen_oxygen_bonds": 0, "structure_from_learned_potential": {"lattice_angstrom": [[11.782, 0.0, 0.0], [0.0, 11.782, 0.0], [0.0, 0.0, 31.73]], "sites_fractional": [["Ga", 0.9878, 0.9716, 0.4671], ["In", 0.3057, 0.3035, 0.4562], ["Ga", 1.0, 0.4701, 0.4765], ["In", 0.2258, 0.6983, 0.4812], ["Ga", 0.5267, 0.026, 0.4573], ["In", 0.7609, 0.2506, 0.4488], ["Ga", 0.509, 0.4988, 0.4612], ["In", 0.774, 0.7624, 0.4623], ["As", 0.1174, 0.3795, 0.4187], ["As", 0.3879, 0.1301, 0.4156], ["As", 0.1204, 0.8545, 0.4256], ["As", 0.3829, 0.6298, 0.4225], ["As", 0.6212, 0.383, 0.4118], ["As", 0.9023, 0.1148, 0.4147], ["As", 0.6172, 0.8704, 0.4173], ["As", 0.8981, 0.6189, 0.421], ["Ga", 0.0079, 0.2517, 0.3711], ["In", 0.2452, 0.9936, 0.3746], ["Ga", 0.0015, 0.748, 0.3732], ["In", 0.2512, 0.5061, 0.3721], ["Ga", 0.5032, 0.251, 0.369], ["In", 0.751, 0.0008, 0.371], ["Ga", 0.497, 0.7514, 0.372], ["In", 0.7605, 0.5121, 0.3705], ["As", 0.1151, 0.125, 0.3249], ["As", 0.385, 0.375, 0.3249], ["As", 0.1151, 0.625, 0.3249], ["As", 0.385, 0.875, 0.3249], ["As", 0.6151, 0.125, 0.3249], ["As", 0.885, 0.375, 0.3249], ["As", 0.6151, 0.625, 0.3249], ["As", 0.885, 0.875, 0.3249], ["Ga", 0.0, 0.0, 0.2785], ["In", 0.25, 0.25, 0.2785], ["Ga", 0.0, 0.5, 0.2785], ["In", 0.25, 0.75, 0.2785], ["Ga", 0.5, 0.0, 0.2785], ["In", 0.75, 0.25, 0.2785], ["Ga", 0.5, 0.5, 0.2785], ["In", 0.75, 0.75, 0.2785], ["As", 0.1151, 0.375, 0.2321], ["As", 0.385, 0.125, 0.2321], ["As", 0.1151, 0.875, 0.2321], ["As", 0.385, 0.625, 0.2321], ["As", 0.6151, 0.375, 0.2321], ["As", 0.885, 0.125, 0.2321], ["As", 0.6151, 0.875, 0.2321], ["As", 0.885, 0.625, 0.2321], ["Ga", 0.0, 0.25, 0.1857], ["In", 0.25, 0.0, 0.1857], ["Ga", 0.0, 0.75, 0.1857], ["In", 0.25, 0.5, 0.1857], ["Ga", 0.5, 0.25, 0.1857], ["In", 0.75, 0.0, 0.1857], ["Ga", 0.5, 0.75, 0.1857], ["In", 0.75, 0.5, 0.1857], ["As", 0.1151, 0.125, 0.1392], ["As", 0.385, 0.375, 0.1392], ["As", 0.1151, 0.625, 0.1392], ["As", 0.385, 0.875, 0.1392], ["As", 0.6151, 0.125, 0.1392], ["As", 0.885, 0.375, 0.1392], ["As", 0.6151, 0.625, 0.1392], ["As", 0.885, 0.875, 0.1392], ["Ga", 0.9991, 0.9987, 0.0938], ["In", 0.2568, 0.2401, 0.0949], ["Ga", 0.9916, 0.5087, 0.0945], ["In", 0.2492, 0.7514, 0.0942], ["Ga", 0.4981, 0.9988, 0.0926], ["In", 0.7409, 0.2598, 0.0928], ["Ga", 0.5083, 0.4998, 0.0924], ["In", 0.7516, 0.7477, 0.0894], ["As", 0.108, 0.371, 0.0593], ["As", 0.3932, 0.1307, 0.0465], ["As", 0.116, 0.8768, 0.0464], ["As", 0.3935, 0.6307, 0.0509], ["As", 0.6301, 0.3927, 0.0393], ["As", 0.8811, 0.1289, 0.0502], ["As", 0.6049, 0.8682, 0.0441], ["As", 0.8915, 0.6256, 0.0385], ["Ga", 0.9998, 0.2602, 0.0103], ["In", 0.2693, 0.9879, 0.0053], ["Ga", 0.049, 0.7246, 0.9992], ["In", 0.255, 0.4863, 0.0214], ["Ga", 0.5056, 0.2728, 0.9967], ["In", 0.7221, 0.0285, 0.0105], ["Ga", 0.4714, 0.7581, 0.9953], ["In", 0.791, 0.4845, 0.9843], ["O", 0.6765, 0.8197, 0.5192], ["Al", 0.2945, 0.9847, 0.7967], ["O", 0.3386, 0.4957, 0.6781], ["O", 0.2546, 0.208, 0.9078], ["Al", 0.0339, 0.8554, 0.9018], ["O", 0.1211, 0.6114, 0.8634], ["Al", 0.8654, 0.3416, 0.5381], ["O", 0.7326, 0.0086, 0.9438], ["O", 0.6145, 0.5333, 0.6439], ["Hf", 0.3234, 0.3498, 0.9318], ["O", 0.1918, 0.565, 0.626], ["O", 0.548, 0.7228, 0.7759], ["Hf", 0.3836, 0.9242, 0.6526], ["Hf", 0.6286, 0.3695, 0.6152], ["O", 0.9624, 0.2195, 0.9135], ["O", 0.8415, 0.8217, 0.5897], ["O", 0.5291, 0.6253, 0.8656], ["O", 0.2205, 0.2254, 0.5036], ["Al", 0.434, 0.6311, 0.91], ["Hf", 0.6511, 0.0994, 0.6435], ["O", 0.8553, 0.5421, 0.8417], ["Al", 0.0754, 0.2583, 0.6775], ["Al", 0.0078, 0.3772, 0.9262], ["Al", 0.3795, 0.7314, 0.5729], ["Al", 0.5713, 0.7167, 0.5245], ["Al", 0.0768, 0.8296, 0.6244], ["Hf", 0.2674, 0.1826, 0.8414], ["Al", 0.5947, 0.5848, 0.7578], ["O", 0.18, 0.0742, 0.7899], ["O", 0.4384, 0.7884, 0.5183], ["O", 0.9271, 0.3644, 0.9748], ["Hf", 0.9547, 0.8226, 0.7277], ["Al", 0.5586, 0.275, 0.8851], ["Hf", 0.347, 0.4207, 0.7326], ["O", 0.41, 0.0571, 0.7026], ["O", 0.9937, 0.5293, 0.9174], ["Al", 0.1061, 0.5897, 0.7554], ["Hf", 0.9028, 0.1032, 0.6092], ["O", 0.7178, 0.7262, 0.8502], ["O", 0.6271, 0.2767, 0.7505], ["Al", 0.1133, 0.7439, 0.8394], ["O", 0.1571, 0.1598, 0.5708], ["O", 0.3806, 0.8786, 0.5879], ["O", 0.8032, 0.4238, 0.6561], ["O", 0.9506, 0.5191, 0.5892], ["O", 0.8304, 0.838, 0.7811], ["O", 0.6695, 0.095, 0.7072], ["O", 0.8085, 0.648, 0.5417], ["Hf", 0.7232, 0.2576, 0.8041], ["O", 0.7864, 0.0298, 0.5548], ["Al", 0.8006, 0.8809, 0.5422], ["O", 0.3173, 0.7248, 0.9055], ["Al", 0.7415, 0.5291, 0.5239], ["O", 0.0528, 0.9659, 0.6024], ["Al", 0.2997, 0.1593, 0.691], ["O", 0.8432, 0.4483, 0.4948], ["O", 0.7966, 0.9566, 0.8565], ["O", 0.4563, 0.428, 0.6063], ["O", 0.385, 0.6706, 0.6277], ["O", 0.2427, 0.3318, 0.8176], ["O", 0.3725, 0.8659, 0.9737], ["O", 0.056, 0.3836, 0.6507], ["O", 0.9767, 0.9899, 0.9143], ["O", 0.5209, 0.8775, 0.8412], ["O", 0.0398, 0.1461, 0.6431], ["O", 0.6219, 0.2022, 0.5874], ["Al", 0.4052, 0.9306, 0.5356], ["O", 0.81, 0.6744, 0.6419], ["O", 0.2575, 0.2725, 0.6554], ["Hf", 0.8423, 0.535, 0.7752], ["Al", 0.1478, 0.0751, 0.6157], ["O", 0.963, 0.6437, 0.7418], ["Al", 0.5753, 0.7439, 0.8326], ["O", 0.1647, 0.6167, 0.9882], ["O", 0.353, 0.3491, 0.9926], ["O", 0.0282, 0.3765, 0.8664], ["O", 0.6365, 0.1432, 0.8909], ["O", 0.1034, 0.1422, 0.8604], ["Al", 0.9886, 0.2379, 0.8522], ["O", 0.1641, 0.854, 0.8719], ["O", 0.2555, 0.6743, 0.5479], ["O", 0.5165, 0.021, 0.5192], ["O", 0.1952, 0.4091, 0.5694], ["O", 0.2814, 0.9816, 0.5156], ["Al", 0.1828, 0.0856, 0.5202], ["O", 0.7765, 0.2392, 0.5148], ["O", 0.055, 0.7533, 0.9412], ["Hf", 0.0327, 0.1278, 0.7542], ["Hf", 0.1628, 0.5874, 0.9255], ["O", 0.7321, 0.5113, 0.925], ["Al", 0.9293, 0.4008, 0.6236], ["O", 0.7809, 0.8597, 0.7017], ["O", 0.9575, 0.2455, 0.7133], ["O", 0.1035, 0.1717, 0.9829], ["O", 0.5319, 0.9891, 0.6345], ["O", 0.2635, 0.0497, 0.6478], ["O", 0.1586, 0.7052, 0.7894], ["O", 0.6805, 0.5437, 0.7998], ["Hf", 0.2826, 0.4134, 0.6254], ["O", 0.3351, 0.514, 0.9146], ["O", 0.4728, 0.506, 0.7527], ["O", 0.3356, 0.8579, 0.7727], ["O", 0.1119, 0.8726, 0.7367], ["O", 0.214, 0.8044, 0.6464], ["O", 0.6472, 0.3642, 0.8543], ["O", 0.8804, 0.8801, 0.4942], ["O", 0.9335, 0.9952, 0.738], ["O", 0.3882, 0.2571, 0.7271], ["Hf", 0.1146, 0.5754, 0.5687], ["Al", 0.1156, 0.3801, 0.795], ["Al", 0.8229, 0.8392, 0.6463], ["O", 0.0449, 0.0576, 0.5073], ["O", 0.6223, 0.2716, 0.6652], ["Hf", 0.6935, 0.5421, 0.8669], ["O", 0.5858, 0.1363, 0.9833], ["O", 0.6454, 0.1222, 0.4684], ["O", 0.2074, 0.9812, 0.941], ["O", 0.7197, 0.5794, 0.7237], ["Al", 0.592, 0.0631, 0.9358], ["O", 0.7257, 0.4228, 0.5641], ["O", 0.521, 0.6547, 0.5711], ["Hf", 0.7532, 0.9753, 0.7473], ["O", 0.8438, 0.195, 0.8469], ["O", 0.7866, 0.9897, 0.635], ["Hf", 0.5054, 0.0435, 0.8474], ["O", 0.1806, 0.452, 0.7503], ["O", 0.9679, 0.7878, 0.855], ["O", 0.026, 0.5044, 0.798], ["O", 0.5771, 0.9509, 0.7544], ["O", 0.815, 0.1871, 0.652], ["Al", 0.8279, 0.822, 0.8363], ["O", 0.8185, 0.3747, 0.764], ["O", 0.6167, 0.5872, 0.4964], ["O", 0.0134, 0.348, 0.5196], ["O", 0.4171, 0.4027, 0.4887], ["O", 0.4993, 0.3145, 0.9341], ["O", 0.0343, 0.7173, 0.5898], ["Hf", 0.6616, 0.1224, 0.5325], ["O", 0.4182, 0.8131, 0.6991], ["Al", 0.4945, 0.5758, 0.6169], ["O", 0.4377, 0.2162, 0.8599], ["Al", 0.138, 0.2923, 0.5425], ["Al", 0.7454, 0.5627, 0.669], ["O", 0.97, 0.827, 0.6643], ["O", 0.3242, 0.999, 0.8532], ["O", 0.5155, 0.6675, 0.9532], ["Al", 0.2233, 0.7834, 0.7464], ["O", 0.1599, 0.1764, 0.715], ["O", 0.0924, 0.5781, 0.5033], ["Hf", 0.8282, 0.0742, 0.8954], ["Hf", 0.3239, 0.8933, 0.9085], ["Al", 0.4791, 0.8392, 0.7486], ["O", 0.4053, 0.0877, 0.7926], ["O", 0.4766, 0.9958, 0.9123], ["Hf", 0.7776, 0.2559, 0.7102], ["Al", 0.8825, 0.669, 0.5894], ["O", 0.8109, 0.1487, 0.763], ["O", 0.1577, 0.4093, 0.9403], ["O", 0.6167, 0.1225, 0.8065], ["Hf", 0.519, 0.1357, 0.7457], ["O", 0.0259, 0.2586, 0.7962], ["Hf", 0.107, 0.1158, 0.9249], ["Al", 0.9965, 0.5226, 0.8589], ["O", 0.2084, 0.6592, 0.7153], ["O", 0.9049, 0.2787, 0.5877], ["Al", 0.2606, 0.6618, 0.6613]]}, "structure_after_r2scan_melt": {"lattice_angstrom": [[11.782, 0.0, 0.0], [0.0, 11.782, 0.0], [0.0, 0.0, 31.73]], "sites_fractional": [["Ga", 0.9823, 0.0005, 0.4529], ["In", 0.2724, 0.2635, 0.4795], ["Ga", 0.979, 0.4702, 0.4693], ["In", 0.2373, 0.7372, 0.4686], ["Ga", 0.5308, 0.0175, 0.4698], ["In", 0.7363, 0.2607, 0.4704], ["Ga", 0.4991, 0.4877, 0.4717], ["In", 0.7732, 0.756, 0.4713], ["As", 0.1154, 0.3599, 0.4246], ["As", 0.4, 0.1371, 0.4252], ["As", 0.1262, 0.8816, 0.418], ["As", 0.3874, 0.6194, 0.4253], ["As", 0.6071, 0.3741, 0.4182], ["As", 0.8736, 0.142, 0.4153], ["As", 0.616, 0.8665, 0.4241], ["As", 0.8925, 0.6256, 0.4197], ["Ga", 0.001, 0.2514, 0.3708], ["In", 0.261, 0.0172, 0.3747], ["Ga", 0.0047, 0.7539, 0.3721], ["In", 0.2448, 0.4957, 0.3759], ["Ga", 0.5003, 0.2527, 0.3715], ["In", 0.7432, 0.9959, 0.374], ["Ga", 0.4962, 0.7513, 0.3753], ["In", 0.7518, 0.5044, 0.3744], ["As", 0.1151, 0.125, 0.3249], ["As", 0.385, 0.375, 0.3249], ["As", 0.1151, 0.625, 0.3249], ["As", 0.385, 0.875, 0.3249], ["As", 0.6151, 0.125, 0.3249], ["As", 0.885, 0.375, 0.3249], ["As", 0.6151, 0.625, 0.3249], ["As", 0.885, 0.875, 0.3249], ["Ga", 0.0, 0.0, 0.2785], ["In", 0.25, 0.25, 0.2785], ["Ga", 0.0, 0.5, 0.2785], ["In", 0.25, 0.75, 0.2785], ["Ga", 0.5, 0.0, 0.2785], ["In", 0.75, 0.25, 0.2785], ["Ga", 0.5, 0.5, 0.2785], ["In", 0.75, 0.75, 0.2785], ["As", 0.1151, 0.375, 0.2321], ["As", 0.385, 0.125, 0.2321], ["As", 0.1151, 0.875, 0.2321], ["As", 0.385, 0.625, 0.2321], ["As", 0.6151, 0.375, 0.2321], ["As", 0.885, 0.125, 0.2321], ["As", 0.6151, 0.875, 0.2321], ["As", 0.885, 0.625, 0.2321], ["Ga", 0.0, 0.25, 0.1857], ["In", 0.25, 0.0, 0.1857], ["Ga", 0.0, 0.75, 0.1857], ["In", 0.25, 0.5, 0.1857], ["Ga", 0.5, 0.25, 0.1857], ["In", 0.75, 0.0, 0.1857], ["Ga", 0.5, 0.75, 0.1857], ["In", 0.75, 0.5, 0.1857], ["As", 0.1151, 0.125, 0.1392], ["As", 0.385, 0.375, 0.1392], ["As", 0.1151, 0.625, 0.1392], ["As", 0.385, 0.875, 0.1392], ["As", 0.6151, 0.125, 0.1392], ["As", 0.885, 0.375, 0.1392], ["As", 0.6151, 0.625, 0.1392], ["As", 0.885, 0.875, 0.1392], ["Ga", 0.9928, 0.0038, 0.0914], ["In", 0.247, 0.2502, 0.0912], ["Ga", 0.0002, 0.5008, 0.0882], ["In", 0.2502, 0.747, 0.0952], ["Ga", 0.5034, 0.001, 0.0923], ["In", 0.7368, 0.2601, 0.0894], ["Ga", 0.51, 0.4901, 0.0917], ["In", 0.7537, 0.7488, 0.0892], ["As", 0.1109, 0.3699, 0.0413], ["As", 0.3822, 0.122, 0.047], ["As", 0.1199, 0.8734, 0.0451], ["As", 0.3901, 0.6258, 0.049], ["As", 0.6227, 0.3856, 0.0383], ["As", 0.8664, 0.1238, 0.0418], ["As", 0.6227, 0.88, 0.0446], ["As", 0.8964, 0.6314, 0.0344], ["Ga", 0.9648, 0.2668, 0.9971], ["In", 0.2642, 0.9847, 0.9996], ["Ga", 0.0591, 0.7205, 0.9962], ["In", 0.2665, 0.493, 0.002], ["Ga", 0.511, 0.2326, 0.9991], ["In", 0.7308, 0.0077, 0.9859], ["Ga", 0.4858, 0.7689, 0.0041], ["In", 0.8657, 0.5481, 0.9564], ["O", 0.4862, 0.3889, 0.5786], ["Al", 0.2364, 0.8887, 0.8047], ["O", 0.294, 0.4863, 0.8311], ["O", 0.1765, 0.9935, 0.9416], ["Al", 0.1246, 0.9547, 0.7343], ["O", 0.8615, 0.3588, 0.9633], ["Al", 0.7142, 0.5217, 0.6977], ["O", 0.9764, 0.8286, 0.8706], ["O", 0.8471, 0.5433, 0.6648], ["Hf", 0.2487, 0.3309, 0.8581], ["O", 0.3805, 0.6011, 0.5379], ["O", 0.5361, 0.679, 0.9584], ["Hf", 0.1532, 0.8602, 0.6175], ["Hf", 0.0828, 0.1412, 0.5456], ["O", 0.8731, 0.3599, 0.7969], ["O", 0.8269, 0.0342, 0.582], ["O", 0.7919, 0.7352, 0.9302], ["O", 0.214, 0.0714, 0.5159], ["Al", 0.9068, 0.8299, 0.9215], ["Hf", 0.7481, 0.8778, 0.6026], ["O", 0.6147, 0.8518, 0.8527], ["Al", 0.5231, 0.6467, 0.7572], ["Al", 0.5192, 0.3392, 0.9122], ["Al", 0.5395, 0.4212, 0.6303], ["Al", 0.2744, 0.5759, 0.63], ["Al", 0.3867, 0.8593, 0.72], ["Hf", 0.331, 0.6585, 0.8358], ["Al", 0.6986, 0.7638, 0.8197], ["O", 0.4521, 0.6826, 0.8833], ["O", 0.2998, 0.8157, 0.5235], ["O", 0.0742, 0.304, 0.8281], ["Hf", 0.0192, 0.5809, 0.6631], ["Al", 0.2856, 0.1435, 0.7746], ["Hf", 0.896, 0.6366, 0.7659], ["O", 0.7245, 0.3701, 0.7062], ["O", 0.0287, 0.5874, 0.7299], ["Al", 0.4393, 0.4823, 0.7013], ["Hf", 0.9316, 0.0888, 0.6344], ["O", 0.4313, 0.7122, 0.721], ["O", 0.4672, 0.3569, 0.674], ["Al", 0.1123, 0.7809, 0.8904], ["O", 0.8315, 0.2308, 0.6246], ["O", 0.1782, 0.2912, 0.5388], ["O", 0.9788, 0.1725, 0.7733], ["O", 0.7844, 0.7109, 0.6053], ["O", 0.8899, 0.0133, 0.8152], ["O", 0.6043, 0.9332, 0.6247], ["O", 0.8384, 0.6443, 0.5196], ["Hf", 0.7122, 0.2276, 0.674], ["O", 0.9721, 0.2818, 0.5669], ["Al", 0.2044, 0.1095, 0.6794], ["O", 0.0396, 0.7814, 0.9414], ["Al", 0.763, 0.5104, 0.5206], ["O", 0.7071, 0.2624, 0.5441], ["Al", 0.4845, 0.9285, 0.8409], ["O", 0.8388, 0.4074, 0.4895], ["O", 0.8774, 0.9202, 0.6465], ["O", 0.4655, 0.5856, 0.8019], ["O", 0.501, 0.1399, 0.5874], ["O", 0.226, 0.6682, 0.7829], ["O", 0.4114, 0.8919, 0.9758], ["O", 0.4173, 0.5611, 0.651], ["O", 0.8996, 0.9716, 0.9404], ["O", 0.5284, 0.0444, 0.8122], ["O", 0.1546, 0.9609, 0.6718], ["O", 0.3882, 0.3934, 0.5006], ["Al", 0.3121, 0.9648, 0.531], ["O", 0.7722, 0.534, 0.7514], ["O", 0.6388, 0.3097, 0.6232], ["Hf", 0.1915, 0.541, 0.7459], ["Al", 0.118, 0.3124, 0.6839], ["O", 0.8689, 0.7432, 0.7188], ["Al", 0.1554, 0.5518, 0.9206], ["O", 0.3171, 0.5215, 0.9377], ["O", 0.5668, 0.0933, 0.9716], ["O", 0.1333, 0.4228, 0.8925], ["O", 0.6537, 0.2777, 0.9114], ["O", 0.2016, 0.8696, 0.8621], ["Al", 0.7898, 0.3199, 0.9157], ["O", 0.1414, 0.599, 0.9755], ["O", 0.2561, 0.4679, 0.5898], ["O", 0.4476, 0.9998, 0.5166], ["O", 0.9627, 0.0863, 0.5073], ["O", 0.7274, 0.8721, 0.539], ["Al", 0.361, 0.7287, 0.563], ["O", 0.2551, 0.7117, 0.6076], ["O", 0.9925, 0.5589, 0.9114], ["Hf", 0.5006, 0.7315, 0.654], ["Hf", 0.9713, 0.4434, 0.8621], ["O", 0.5606, 0.4901, 0.9082], ["Al", 0.0085, 0.3182, 0.7767], ["O", 0.719, 0.967, 0.7475], ["O", 0.26, 0.8892, 0.7472], ["O", 0.0625, 0.0679, 0.8781], ["O", 0.0902, 0.6888, 0.4964], ["O", 0.3943, 0.8639, 0.6637], ["O", 0.6886, 0.6524, 0.8571], ["O", 0.1809, 0.0959, 0.737], ["Hf", 0.0891, 0.4133, 0.5759], ["O", 0.2648, 0.1956, 0.8921], ["O", 0.5667, 0.1532, 0.6891], ["O", 0.3801, 0.8322, 0.8189], ["O", 0.798, 0.463, 0.8911], ["O", 0.2008, 0.5666, 0.6796], ["O", 0.432, 0.3452, 0.8646], ["O", 0.0462, 0.8186, 0.5737], ["O", 0.8901, 0.2624, 0.8783], ["O", 0.9813, 0.5518, 0.8163], ["Hf", 0.997, 0.6761, 0.5446], ["Al", 0.4486, 0.5847, 0.9252], ["Al", 0.6661, 0.507, 0.8677], ["O", 0.3017, 0.9468, 0.5883], ["O", 0.4826, 0.7543, 0.5937], ["Hf", 0.6268, 0.7551, 0.9088], ["O", 0.4259, 0.9816, 0.893], ["O", 0.6744, 0.0835, 0.4862], ["O", 0.0691, 0.0489, 0.5974], ["O", 0.6306, 0.4327, 0.8229], ["Al", 0.0335, 0.0515, 0.9351], ["O", 0.0673, 0.1764, 0.6674], ["O", 0.0665, 0.4098, 0.6463], ["Hf", 0.858, 0.0621, 0.7499], ["O", 0.2964, 0.2784, 0.7993], ["O", 0.6394, 0.5351, 0.6439], ["Hf", 0.5657, 0.0995, 0.7564], ["O", 0.1953, 0.6584, 0.883], ["O", 0.084, 0.8923, 0.7893], ["O", 0.3514, 0.4649, 0.7438], ["O", 0.3524, 0.0945, 0.6596], ["O", 0.8335, 0.1133, 0.689], ["Al", 0.9387, 0.8383, 0.6865], ["O", 0.0494, 0.7579, 0.661], ["O", 0.6233, 0.5251, 0.5037], ["O", 0.0282, 0.4944, 0.5261], ["O", 0.7958, 0.4661, 0.5755], ["O", 0.4438, 0.3133, 0.958], ["O", 0.094, 0.3729, 0.7359], ["Hf", 0.7995, 0.0109, 0.5201], ["O", 0.5702, 0.5363, 0.723], ["Al", 0.5773, 0.2587, 0.5752], ["O", 0.5455, 0.2954, 0.7697], ["Al", 0.8221, 0.3096, 0.5774], ["Al", 0.4115, 0.2137, 0.6895], ["O", 0.8459, 0.7784, 0.8054], ["O", 0.4027, 0.1445, 0.741], ["O", 0.6317, 0.9052, 0.937], ["Al", 0.6387, 0.8523, 0.7289], ["O", 0.9749, 0.9512, 0.722], ["O", 0.0365, 0.5791, 0.5984], ["Hf", 0.9667, 0.1559, 0.8405], ["Hf", 0.4478, 0.4036, 0.804], ["Al", 0.5002, 0.9808, 0.9431], ["O", 0.642, 0.7705, 0.6827], ["O", 0.5093, 0.9336, 0.7329], ["Hf", 0.4468, 0.004, 0.6192], ["Al", 0.7699, 0.5705, 0.6164], ["O", 0.2587, 0.2601, 0.6867], ["O", 0.0282, 0.1791, 0.9586], ["O", 0.7295, 0.187, 0.76], ["Hf", 0.7138, 0.3605, 0.7728], ["O", 0.2644, 0.0418, 0.817], ["Hf", 0.2513, 0.0343, 0.8835], ["Al", 0.9541, 0.8783, 0.8191], ["O", 0.6322, 0.7433, 0.7703], ["O", 0.8757, 0.9041, 0.4789], ["Al", 0.373, 0.4605, 0.5514]]}, "structure_after_r2scan": {"lattice_angstrom": [[11.782, 0.0, 0.0], [0.0, 11.782, 0.0], [0.0, 0.0, 31.73]], "sites_fractional": [["Ga", 0.9801, 0.0022, 0.4539], ["In", 0.2744, 0.2638, 0.4802], ["Ga", 0.9804, 0.4772, 0.4706], ["In", 0.2344, 0.7408, 0.47], ["Ga", 0.5333, 0.0234, 0.4695], ["In", 0.7383, 0.266, 0.4713], ["Ga", 0.4993, 0.4908, 0.4726], ["In", 0.7748, 0.76, 0.4697], ["As", 0.1167, 0.362, 0.4268], ["As", 0.3961, 0.1373, 0.424], ["As", 0.1227, 0.8826, 0.4187], ["As", 0.3836, 0.6242, 0.4253], ["As", 0.6068, 0.3758, 0.4191], ["As", 0.8723, 0.1452, 0.4156], ["As", 0.6144, 0.8664, 0.4242], ["As", 0.8956, 0.6253, 0.4195], ["Ga", 0.003, 0.2527, 0.3717], ["In", 0.2595, 0.0104, 0.3741], ["Ga", 0.0046, 0.7533, 0.3722], ["In", 0.2478, 0.4975, 0.3762], ["Ga", 0.5003, 0.2515, 0.3715], ["In", 0.7449, 0.9966, 0.3739], ["Ga", 0.497, 0.7475, 0.3744], ["In", 0.752, 0.5025, 0.3743], ["As", 0.1151, 0.125, 0.3249], ["As", 0.385, 0.375, 0.3249], ["As", 0.1151, 0.625, 0.3249], ["As", 0.385, 0.875, 0.3249], ["As", 0.6151, 0.125, 0.3249], ["As", 0.885, 0.375, 0.3249], ["As", 0.6151, 0.625, 0.3249], ["As", 0.885, 0.875, 0.3249], ["Ga", 0.0, 0.0, 0.2785], ["In", 0.25, 0.25, 0.2785], ["Ga", 0.0, 0.5, 0.2785], ["In", 0.25, 0.75, 0.2785], ["Ga", 0.5, 0.0, 0.2785], ["In", 0.75, 0.25, 0.2785], ["Ga", 0.5, 0.5, 0.2785], ["In", 0.75, 0.75, 0.2785], ["As", 0.1151, 0.375, 0.2321], ["As", 0.385, 0.125, 0.2321], ["As", 0.1151, 0.875, 0.2321], ["As", 0.385, 0.625, 0.2321], ["As", 0.6151, 0.375, 0.2321], ["As", 0.885, 0.125, 0.2321], ["As", 0.6151, 0.875, 0.2321], ["As", 0.885, 0.625, 0.2321], ["Ga", 0.0, 0.25, 0.1857], ["In", 0.25, 0.0, 0.1857], ["Ga", 0.0, 0.75, 0.1857], ["In", 0.25, 0.5, 0.1857], ["Ga", 0.5, 0.25, 0.1857], ["In", 0.75, 0.0, 0.1857], ["Ga", 0.5, 0.75, 0.1857], ["In", 0.75, 0.5, 0.1857], ["As", 0.1151, 0.125, 0.1392], ["As", 0.385, 0.375, 0.1392], ["As", 0.1151, 0.625, 0.1392], ["As", 0.385, 0.875, 0.1392], ["As", 0.6151, 0.125, 0.1392], ["As", 0.885, 0.375, 0.1392], ["As", 0.6151, 0.625, 0.1392], ["As", 0.885, 0.875, 0.1392], ["Ga", 0.9935, 0.0036, 0.0901], ["In", 0.2473, 0.2497, 0.0915], ["Ga", 0.0037, 0.4979, 0.0886], ["In", 0.2518, 0.7482, 0.0938], ["Ga", 0.5001, 0.0025, 0.0917], ["In", 0.739, 0.259, 0.0902], ["Ga", 0.5133, 0.4878, 0.0902], ["In", 0.7536, 0.7459, 0.0895], ["As", 0.1144, 0.3705, 0.0408], ["As", 0.3843, 0.1283, 0.0446], ["As", 0.1226, 0.8746, 0.0447], ["As", 0.3954, 0.6295, 0.0481], ["As", 0.6304, 0.3878, 0.0369], ["As", 0.8671, 0.125, 0.042], ["As", 0.6263, 0.8838, 0.045], ["As", 0.8975, 0.6278, 0.0349], ["Ga", 0.9663, 0.2653, 0.9964], ["In", 0.2653, 0.9869, 0.9987], ["Ga", 0.0593, 0.7237, 0.9969], ["In", 0.271, 0.4976, 0.0019], ["Ga", 0.5159, 0.2384, 0.9978], ["In", 0.7333, 0.0112, 0.9853], ["Ga", 0.4892, 0.7768, 0.0036], ["In", 0.8704, 0.5423, 0.9576], ["O", 0.4878, 0.3981, 0.5791], ["Al", 0.243, 0.8909, 0.8037], ["O", 0.2914, 0.4951, 0.8262], ["O", 0.1811, 0.9949, 0.9396], ["Al", 0.1305, 0.9606, 0.7338], ["O", 0.8654, 0.3558, 0.9623], ["Al", 0.7192, 0.5311, 0.6981], ["O", 0.981, 0.8354, 0.8709], ["O", 0.8523, 0.5527, 0.6655], ["Hf", 0.2528, 0.3392, 0.8568], ["O", 0.3698, 0.5993, 0.5351], ["O", 0.5393, 0.6862, 0.9581], ["Hf", 0.1609, 0.8661, 0.6183], ["Hf", 0.0846, 0.1508, 0.5452], ["O", 0.8787, 0.3688, 0.7975], ["O", 0.8265, 0.038, 0.5839], ["O", 0.7942, 0.7446, 0.9292], ["O", 0.2164, 0.0785, 0.5153], ["Al", 0.9112, 0.8347, 0.9215], ["Hf", 0.7511, 0.8792, 0.6046], ["O", 0.6181, 0.8584, 0.8527], ["Al", 0.5277, 0.6576, 0.7568], ["Al", 0.5226, 0.3458, 0.9096], ["Al", 0.5415, 0.437, 0.6298], ["Al", 0.2803, 0.5819, 0.6328], ["Al", 0.3916, 0.8692, 0.7186], ["Hf", 0.3357, 0.6651, 0.8367], ["Al", 0.7028, 0.7701, 0.8197], ["O", 0.453, 0.6895, 0.8845], ["O", 0.3029, 0.8222, 0.5232], ["O", 0.0775, 0.3131, 0.8283], ["Hf", 0.0249, 0.5905, 0.6653], ["Al", 0.2911, 0.1486, 0.7743], ["Hf", 0.9035, 0.6441, 0.7672], ["O", 0.728, 0.3787, 0.7062], ["O", 0.0366, 0.5948, 0.7315], ["Al", 0.4437, 0.4914, 0.7008], ["Hf", 0.9338, 0.0956, 0.6356], ["O", 0.4398, 0.7251, 0.7197], ["O", 0.4712, 0.3653, 0.6734], ["Al", 0.1169, 0.7892, 0.8905], ["O", 0.8356, 0.2366, 0.6242], ["O", 0.1825, 0.3001, 0.5413], ["O", 0.9814, 0.1816, 0.7737], ["O", 0.8002, 0.7167, 0.6032], ["O", 0.8929, 0.0205, 0.816], ["O", 0.597, 0.9242, 0.6236], ["O", 0.8362, 0.6495, 0.5186], ["Hf", 0.7132, 0.2396, 0.6726], ["O", 0.9728, 0.2924, 0.5663], ["Al", 0.2069, 0.1191, 0.6795], ["O", 0.0448, 0.7866, 0.9421], ["Al", 0.7621, 0.5169, 0.5207], ["O", 0.7099, 0.2703, 0.5437], ["Al", 0.4889, 0.9353, 0.8409], ["O", 0.84, 0.4152, 0.4897], ["O", 0.8788, 0.9274, 0.648], ["O", 0.4713, 0.595, 0.802], ["O", 0.5096, 0.1466, 0.5881], ["O", 0.2323, 0.6829, 0.7843], ["O", 0.414, 0.9001, 0.9748], ["O", 0.4262, 0.5687, 0.6509], ["O", 0.9051, 0.9761, 0.9405], ["O", 0.5289, 0.0516, 0.8111], ["O", 0.1586, 0.9699, 0.6724], ["O", 0.3909, 0.3921, 0.5014], ["Al", 0.3152, 0.9718, 0.531], ["O", 0.7774, 0.5436, 0.752], ["O", 0.6444, 0.3239, 0.6222], ["Hf", 0.1996, 0.5502, 0.7493], ["Al", 0.1224, 0.3228, 0.6845], ["O", 0.8771, 0.7489, 0.7197], ["Al", 0.1585, 0.5587, 0.9209], ["O", 0.32, 0.5309, 0.9377], ["O", 0.572, 0.1015, 0.971], ["O", 0.1385, 0.4297, 0.8915], ["O", 0.6559, 0.2832, 0.908], ["O", 0.2071, 0.8754, 0.861], ["Al", 0.793, 0.3228, 0.9139], ["O", 0.1416, 0.6023, 0.9758], ["O", 0.2598, 0.4738, 0.5931], ["O", 0.4512, 0.0039, 0.5161], ["O", 0.9647, 0.0881, 0.5074], ["O", 0.728, 0.8771, 0.5414], ["Al", 0.3633, 0.7269, 0.5614], ["O", 0.2621, 0.7177, 0.6077], ["O", 0.9958, 0.5611, 0.9126], ["Hf", 0.5097, 0.7462, 0.6509], ["Hf", 0.9765, 0.4501, 0.8623], ["O", 0.5652, 0.4978, 0.908], ["Al", 0.0129, 0.3268, 0.7765], ["O", 0.7219, 0.9751, 0.7473], ["O", 0.2665, 0.8953, 0.7459], ["O", 0.0675, 0.0757, 0.878], ["O", 0.0836, 0.7058, 0.498], ["O", 0.3976, 0.8717, 0.6621], ["O", 0.6924, 0.658, 0.8569], ["O", 0.1857, 0.1028, 0.7371], ["Hf", 0.0908, 0.422, 0.5775], ["O", 0.2693, 0.2005, 0.8898], ["O", 0.5705, 0.1623, 0.688], ["O", 0.3879, 0.836, 0.818], ["O", 0.8026, 0.4669, 0.8913], ["O", 0.2066, 0.5748, 0.682], ["O", 0.4335, 0.3567, 0.8635], ["O", 0.0499, 0.8235, 0.5762], ["O", 0.8952, 0.2674, 0.8788], ["O", 0.9885, 0.5613, 0.8174], ["Hf", 0.9938, 0.6813, 0.5466], ["Al", 0.4534, 0.5906, 0.9259], ["Al", 0.6717, 0.5135, 0.8677], ["O", 0.3044, 0.9577, 0.5878], ["O", 0.4872, 0.7464, 0.5904], ["Hf", 0.6316, 0.7604, 0.9088], ["O", 0.43, 0.9905, 0.892], ["O", 0.6731, 0.0911, 0.4876], ["O", 0.0713, 0.0598, 0.5964], ["O", 0.6342, 0.4403, 0.8221], ["Al", 0.0378, 0.0548, 0.9341], ["O", 0.0677, 0.1872, 0.6673], ["O", 0.0686, 0.4191, 0.6464], ["Hf", 0.8605, 0.0714, 0.7497], ["O", 0.3051, 0.2828, 0.7991], ["O", 0.6459, 0.5455, 0.6437], ["Hf", 0.5706, 0.1074, 0.7562], ["O", 0.1964, 0.665, 0.8835], ["O", 0.0891, 0.8969, 0.789], ["O", 0.3549, 0.4748, 0.7432], ["O", 0.355, 0.1041, 0.6586], ["O", 0.8378, 0.1279, 0.69], ["Al", 0.9435, 0.8456, 0.6877], ["O", 0.0546, 0.7656, 0.6617], ["O", 0.6221, 0.5275, 0.5051], ["O", 0.0347, 0.5049, 0.5262], ["O", 0.7972, 0.4733, 0.5758], ["O", 0.449, 0.3171, 0.9557], ["O", 0.0997, 0.3826, 0.7371], ["Hf", 0.7976, 0.0162, 0.5215], ["O", 0.5734, 0.5447, 0.7229], ["Al", 0.5805, 0.2694, 0.5752], ["O", 0.55, 0.3066, 0.7686], ["Al", 0.8237, 0.3187, 0.5776], ["Al", 0.4149, 0.223, 0.6886], ["O", 0.85, 0.783, 0.8057], ["O", 0.4078, 0.1538, 0.74], ["O", 0.6314, 0.9116, 0.9368], ["Al", 0.6439, 0.8605, 0.7285], ["O", 0.9793, 0.9599, 0.7228], ["O", 0.0377, 0.5878, 0.5998], ["Hf", 0.9718, 0.1631, 0.8399], ["Hf", 0.4508, 0.4127, 0.8022], ["Al", 0.5038, 0.9892, 0.9424], ["O", 0.6528, 0.7774, 0.6826], ["O", 0.5163, 0.9429, 0.732], ["Hf", 0.4481, 0.0135, 0.618], ["Al", 0.7771, 0.5771, 0.6171], ["O", 0.262, 0.2707, 0.6857], ["O", 0.0423, 0.1789, 0.9606], ["O", 0.7346, 0.1944, 0.7619], ["Hf", 0.7191, 0.3682, 0.7726], ["O", 0.2715, 0.0448, 0.8157], ["Hf", 0.257, 0.0393, 0.8818], ["Al", 0.9601, 0.8856, 0.8188], ["O", 0.6352, 0.7556, 0.7705], ["O", 0.872, 0.9078, 0.4789], ["Al", 0.3697, 0.4605, 0.5518]]}, "definitions": "The barrier for holes is the channel's valence edge less the insulator's, and that for electrons is the insulator's conduction edge less the channel's. By our own rule, the glass's valence edge passes over one filled level for every 20 anions, which in oxides usually puts it 0.2 to 0.7 eV under the highest, and with nitrogen can put it further. Its conduction edge passes over up to as many empty levels that are spread over fewer than ten atoms.", "run_times": ["r²SCAN and HSE06 on the channel's crystal in our DFT code (8 atoms): 279 s on 16 vCPUs (AMD EPYC).", "melt, quench and vibrations of the glass with PET-MAD, 6 runs (108 atoms): 1,012 to 2,528 s each on 4 vCPUs (AMD EPYC, Intel Xeon).", "r²SCAN relaxation of the glass in our DFT code, 6 runs (108 atoms): 90 to 277 s each on 16 vCPUs (AMD EPYC, Intel Xeon).", "levels of the glass in our DFT code, once with HSE06 and twice with dielectric-dependent PBE0, 6 runs (108 atoms): 257 to 540 s each on 16 vCPUs (AMD EPYC, Intel Xeon).", "melt and quench of the insulator on the channel with PET-MAD, 4 runs (254 atoms): 595 to 984 s each on 16 vCPUs (Intel Xeon).", "r²SCAN dynamics of the stack in our DFT code, 156 runs (254 atoms): 1,108 to 6,484 s each on 16 vCPUs (AMD EPYC, Intel Xeon).", "r²SCAN relaxation of the stack in our DFT code, 8 runs (254 atoms): 328 to 532 s each on 16 vCPUs (AMD EPYC, Intel Xeon)."]}